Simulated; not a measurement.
{"formula": "Pt14AuIn", "space_group": "Amm2", "property": "plasma frequency and Fermi velocity", "method": {"name": "r²SCAN", "program": "The DFT code and BoltzTraP2 26.3.1", "known_error": "In our tests on 28 metals, its plasma frequencies missed the measured ones by 13% in the median and were mostly too high, most of all in the magnets Fe and FeSn, at 1.7 and 2.6 times the measured."}, "notes": ["BoltzTraP2 interpolated the bands from 7515 irreducible k-points. The sums over the Fermi surface are at 300 K, without spin–orbit coupling. The plasma frequency is Drude's, unscreened. All electrons are taken to have one mean free path λ, which isn't calculated. Correlations that make electrons heavier are left out."], "structure": {"cell": {"a": 9.347, "b": 5.557, "c": 9.657}, "sites": [["Pt", "2a", 0, 0, 0], ["Pt", "2a", 0, 0, 0.5002], ["Pt", "4c", 0.2489, 0, 0.1603], ["Pt", "4c", 0.2509, 0, 0.6606], ["Pt", "4d", 0, 0.2499, 0.7498], ["Pt", "4e", 0.5, 0.2493, 0.0712], ["Pt", "8f", 0.2481, 0.2499, 0.9117], ["Au", "2b", 0.5, 0, 0.3215], ["In", "2b", 0.5, 0, 0.823]], "relaxed_in": "r²SCAN", "starting_structure": "a calculated one from the Alexandria database"}, "values": {"plasma_frequency_eV": 4.63, "rms_fermi_velocity_1e5_m_per_s": 3.05, "resistivity_times_mean_free_path_1e-16_ohm_m2": 8.07, "lowest_plasma_frequency_eV": 2.74, "highest_plasma_frequency_eV": 5.47, "resistivity_times_mean_free_path_along_best_axis_1e-16_ohm_m2": 6.13, "resistivity_times_mean_free_path_along_worst_axis_1e-16_ohm_m2": 16.8}, "ground_state": {"method": "r²SCAN", "program": "dft", "energy_above_hull_meV_per_atom": 54, "magnetic_order": "none"}, "notes_on_the_results": {"notes": ["The plasma frequency is 5.47 eV along b, 5.19 along c and 2.74 along a, with a root mean square of 4.63. On their own k-mesh, these sums have 1.38 states per eV and atom at the Fermi level.", "The resistivity times λ is 6.13 × 10⁻¹⁶ Ω m² along b, 6.70 along c and 16.8 along a, with a harmonic mean of 8.07."]}, "run_times": {"this_property": ["r²SCAN single point with band energies, 28 runs (16 atoms, 180 k-points): from 34 s (bands at 65 k-points) to 5.0 min (bands at 578 k-points) on 16 vCPUs, summing to 69 min.", "BoltzTraP2, band interpolation and Boltzmann transport, 5 runs (16 atoms): from 10 s (21 bands, 65 irreducible k-points) to 76 s (22 bands, 2,778 irreducible k-points) on 4 vCPUs (Intel Xeon), summing to 2.2 min.", "BoltzTraP2, band interpolation and Boltzmann transport (16 atoms, 22 bands, 7,515 irreducible k-points): 3.8 min on 32 vCPUs (AMD EPYC).", "Together these used 21 vCPU-hours."]}}